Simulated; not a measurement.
{"formula": "MgPt2Al", "space_group": "P4/mmm", "property": "relaxed structure and formation energy", "method": {"name": "r²SCAN", "program": "our DFT code", "known_error": "On alloys and other crystals with few anions or none in our tests, it missed measured formation enthalpies by 0.05 eV per atom and volumes by 1.5% on average. Its competing phases and elements may have used any of our builds. Put on one zero, their energies agreed within 0.13 meV per atom in nine of ten, but about one magnetic run in fifty ended in another state."}, "notes": ["A learned potential took the relaxation's first steps, and DFT finished it. No distortion of lower symmetry was looked for, except any that an order of spins or orbitals brings, so the crystal may be unstable against one.", "The values with spin–orbit coupling rest on a further run, with no atom moved. All the others leave it out. In our tests on six compounds, our DFT code and VASP differed by 0.01 eV per atom on average in the coupling's effect on the formation energy.", "The hull is built from a list of measured and predicted phases of these elements, in the same method. Most of those were relaxed by a learned potential and then loosely by DFT, which in a few left the potential's cell as it was.", "In our tests the cohesive energies of 22 transition metals missed by 0.4 eV per atom on average, and a compound carries its elements' errors in proportion.", "The states at the Fermi level are averaged over about 0.1 eV.", "The formation energy is relative to hcp Mg, fcc Pt and fcc Al."], "caution": "Some of these results are doubtful; see the notes after them.", "structure": {"cell": {"a": 2.907, "c": 7.086}, "sites": [["Mg", "1a", 0, 0, 0], ["Pt", "2h", 0.5, 0.5, 0.2746], ["Al", "1b", 0, 0, 0.5]], "relaxed_in": "r²SCAN", "before_relaxation": {"source": "a calculated one from the Alexandria database", "space_group": "P4/mmm", "cell": {"a": 2.928, "c": 7.144}, "sites": [["Mg", "1a", 0, 0, 0], ["Pt", "2h", 0.5, 0.5, 0.2736], ["Al", "1b", 0, 0, 0.5]]}}, "values": {"formation_energy_eV_per_atom": -1.027, "energy_above_hull_meV_per_atom": 0, "cohesive_energy_eV_per_atom": 5.19, "band_gap_eV": 0.0, "states_at_fermi_level_per_eV_per_atom": 0.24, "unenhanced_sommerfeld_coefficient_mJ_per_K2_per_mol_of_atoms": 0.57, "density_g_per_cm3": 12.24, "volume_Å3_per_atom": 14.97, "magnetic_order": "none", "formation_energy_with_spin_orbit_eV_per_atom": -0.995, "band_gap_with_spin_orbit_eV": 0.0, "states_at_fermi_level_with_spin_orbit_per_eV_per_atom": 0.25, "dimensions_of_bonding": 3, "is_polar": false, "nearest_neighbours_Å": {"Pt–Al": 2.6, "Mg–Pt": 2.83}, "neighbours": {"Mg": "8 Pt at 2.83 Å and 4 Mg at 2.91 Å [cuboctahedron]", "Pt": "4 Al at 2.60 Å, 4 Mg at 2.83 Å and 4 Pt at 2.91 Å", "Al": "8 Pt at 2.60 Å and 4 Al at 2.91 Å [distorted cuboctahedron]"}, "shortest_distances_of_other_pairs_Å": {"Mg–Al": 3.54}, "lowest_mixture_of_other_formulas": [{"formula": "Mg2Pt3Al", "space_group": "Cmmm", "share_of_atoms": 0.75, "formation_energy_eV_per_atom": -0.996, "structure_is_from": "Alexandria"}, {"formula": "PtAl", "space_group": "P2_13", "share_of_atoms": 0.25, "formation_energy_eV_per_atom": -1.11, "structure_is_from": "the Materials Project"}], "energy_above_that_mixture_meV_per_atom": -2}, "notes_on_the_results": {"notes": ["Learned potentials relaxed some other structures of this formula and put them higher, and DFT didn't calculate them, so one may still be lower. The nearest is in space group Fm-3m, and is estimated to lie about 50 meV per atom higher.", "The relaxed crystal is itself among the listed phases, one from Alexandria.", "No lower state came from starting with parallel spins."]}, "run_times": {"relaxation_and_ground_state": ["The learned potential PET-MAD, first guess at the structure, which DFT may not use (4 atoms): 10 s on 4 vCPUs (AMD EPYC).", "Our DFT code, r²SCAN single point, 4 runs (4 atoms): from 5 s (576 k-points, spin-polarised, light settings) to 9 s (144 k-points, spin-polarised) on 4 vCPUs, summing to 24 s.", "Our DFT code, r²SCAN relaxation, 2 runs (4 atoms, 5 steps): 7 s (600 k-points) and 18 s (3,468 k-points) on 4 vCPUs (Intel Xeon).", "Our DFT code, r²SCAN single point with band energies (4 atoms, 726 k-points, bands at 329 k-points): 20 s on 4 vCPUs (Intel Xeon Platinum 8259CL).", "Our DFT code, r²SCAN single point with density of states (4 atoms, 2,250 k-points): 6 s on 4 vCPUs (AMD EPYC).", "Our DFT code, r²SCAN+SOC single point with density of states (4 atoms, 2,250 k-points): 16 s on 4 vCPUs (AMD EPYC).", "Together these used 6.7 vCPU-minutes."]}}